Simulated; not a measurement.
{"formula": "Ba7Ca2Mn3V2O20", "space_group": "R-3m", "property": "band gap and magnetic moments under pressure", "method": {"name": "r²SCAN+U (U = 1.7 eV on Mn and 1 eV on V), from cells of slightly less and more volume with the shape and atoms relaxed, at 0 K", "program": "dft", "known_error": "In our tests of r²SCAN on nine mostly stiff crystals without moments, the gap's dE/d ln V was on average 1.0 eV from the measured one and its dE/dP 7 meV per GPa, though a soft crystal's error per GPa can be many times that, and those tests say nothing of a magnet's slopes."}, "notes": ["The remaining notes are on the crystal's structure and ground state.", "In our tests on oxides, the gap in r²SCAN with a U missed measured ones by 0.5 eV on average, and was about as often too wide as too narrow.", "r²SCAN+U can choose the wrong magnetic order, or give one to a crystal that really has none."], "structure": {"cell": {"a": 5.839, "c": 51.516}, "sites": [["Ba", "3a", 0, 0, 0], ["Ba", "6c", 0, 0, 0.1456], ["Ba", "6c", 0, 0, 0.2264], ["Ba", "6c", 0, 0, 0.3885], ["Ca", "6c", 0, 0, 0.0746], ["Mn", "3b", 0, 0, 0.5], ["Mn", "6c", 0, 0, 0.451], ["V", "6c", 0, 0, 0.3029], ["O", "6c", 0, 0, 0.3355], ["O", "18h", 0.1462, 0.8538, 0.4768], ["O", "18h", 0.1527, 0.8473, 0.5689], ["O", "18h", 0.1594, 0.8406, 0.7088]], "relaxed_in": "r²SCAN+U (U = 1.7 eV on Mn and 1 eV on V)", "starting_structure": "a calculated one from the Materials Project"}, "values": {"gap_slope_with_pressure_meV_per_GPa": -16.6, "gap_slope_with_log_volume_eV": 1.58, "least_direct_gap_slope_with_log_volume_eV": 1.6, "log_moment_slope_with_log_volume": 0.29, "hydrostatic_bulk_modulus_GPa": 95.3}, "ground_state": {"method": "r²SCAN+U", "program": "dft", "energy_above_hull_meV_per_atom": 0, "band_gap_eV": 2.44, "magnetic_order": "antiferromagnetic"}, "notes_on_the_results": {"notes": ["With 2% less and more volume (steps of 0.02 in ln V), and the shape and atoms relaxed, in the same magnetic order, the pressure changes by +2.00 and −1.82 GPa, which is a bulk modulus of 95.3 GPa. Each 1% of volume changes a by 0.36% and c by 0.28%.", "The r²SCAN+U gap changes by −30 meV when squeezed and by +33 meV when stretched, so dE/d ln V is 1.58 eV and dE/dP is −16.6 meV per GPa.", "The least direct gap changes by −30 meV when squeezed and by +34 meV when stretched, so its dE/d ln V is 1.60 eV and its dE/dP is −16.8 meV per GPa.", "The integral of the spin density's size, which is 0.30 μB per atom, changes by −0.58% when squeezed and by +0.58% when stretched, so d ln m/d ln V is 0.29."]}, "run_times": {"this_property": ["r²SCAN+U relaxation in a fixed cell, 7 runs (68 atoms, 40 k-points, spin-polarised): from 96 s (3 steps) to 2.9 min (6 steps) on 16 vCPUs (AMD EPYC), summing to 16 min.", "r²SCAN+U single point with band energies, 3 runs (68 atoms, 40 k-points, spin-polarised): from 1.7 min (bands at 40 k-points) to 1.7 min (bands at 32 k-points) on 16 vCPUs (AMD EPYC), summing to 5.0 min.", "Together these used 5.6 vCPU-hours."]}}